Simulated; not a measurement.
{"formula": "BaInIO6", "space_group": "P312", "property": "lattice thermal conductivity", "of": {"temperature_K": 300}, "method": {"name": "the phonons' Boltzmann equation with three-phonon, four-phonon and isotope scattering, and wave-like tunnelling between branches, on forces from r²SCAN", "program": "The DFT code, phono3py 4.13 and FourPhonon 1.3, with our own scripts for the force constants", "known_error": "In our test of r²SCAN near 300 K on 44 crystals that are bonded in three dimensions, it lay typically 13% above single crystals' measured values and 50% above polycrystals', and one in ten was off by a factor of 2."}, "notes": ["The crystal is taken as perfectly ordered, and any mixing of its elements on one kind of site, as in a solid solution, would usually lower the conductivity, and greatly if their masses differ widely.", "The conductivity is a mean over directions, for the perfect lattice as it is at 0 K, whether or not that survives to this temperature.", "The force constants were fitted to the forces in 158 randomly displaced supercells, with Born charges found by perturbation theory with r²SCAN.", "The strongest bonds set the cubic forces' share, which says little of a loosely held atom.", "The carriers' medians are weighted by the heat that each mode carries, and that of the free path needn't be the product of the other two. These medians follow whichever modes still carry the heat, so more scattering can raise them.", "Branches are counted from the lowest at each wavevector.", "The phonons' mesh has 1,089 wavevectors, and a listed mode's share of the heat is that of all its equivalent wavevectors together. The modes nearest Γ also stand for the longer waves that the mesh misses, so their shares, and those of the lowest frequencies, depend on the mesh.", "Tunnelling between branches is in the conductivity, and is left out of the shares of the heat and of the medians.", "Wavevectors q are in the reciprocal axes of the conventional cell.", "The values leave out spin–orbit coupling.", "The remaining notes are on the crystal's structure and ground state.", "The gap in r²SCAN is typically 20 to 30% too narrow, by our tests."], "values": {"conductivity_W_per_m_K": 4.2, "conductivity_by_axis_W_per_m_K": {"a": 4.7, "b": 4.7, "c": 3.2}, "isotopically_pure_conductivity_W_per_m_K": 4.2, "conductivity_in_100_nm_grains_W_per_m_K": 3.1, "conductivity_by_axis_within_one_100_nm_grain_W_per_m_K": {"a": 3.5, "b": 3.5, "c": 2.2}, "frequency_below_which_heat_is_carried_in_100_nm_grains_cm-1": {"50%": 60, "90%": 216}, "percent_of_heat_by_the_lowest_three_branches_in_100_nm_grains": 74, "lattice_thermal_diffusivity_mm2_per_s": 2.1, "isochoric_heat_capacity_MJ_per_m3_K": 1.95, "heat_carriers": {"median_free_path_nm": 26, "median_speed_km_per_s": 2.2, "median_lifetime_ps": 12, "percent_of_heat_capacity_that_carries_half_the_heat": 1.8}, "frequency_below_which_heat_is_carried_cm-1": {"50%": 55, "90%": 143}, "percent_of_heat_by_frequency_cm-1": {"0 to 25": 11, "25 to 50": 33, "50 to 75": 32, "75 to 100": 8, "100 to 125": 3, "125 to 150": 4, "150 to 175": 1, "175 to 200": 1, "200 to 225": 1, "225 to 250": 3, "over 250": 4}, "percent_of_heat_by_branch": {"1": 23, "2": 30, "3": 28, "4": 3, "5": 1, "6": 2, "7 to 27": 14}, "modes_that_carry_the_most_heat": [{"branch": 3, "at": "q = (1/11, 0, 0)", "equivalent_wavevectors": 6, "frequency_cm-1": 36, "speed_km_per_s": 5.5, "lifetime_ps": 27, "percent_of_heat": 5.4}, {"branch": 2, "at": "q = (1/11, 0, 1/9)", "equivalent_wavevectors": 12, "frequency_cm-1": 24, "speed_km_per_s": 2.6, "lifetime_ps": 60, "percent_of_heat": 4.9}, {"branch": 3, "at": "q = (1/11, 0, 1/9)", "equivalent_wavevectors": 12, "frequency_cm-1": 44, "speed_km_per_s": 4.9, "lifetime_ps": 15, "percent_of_heat": 4.1}, {"branch": 1, "at": "q = (1/11, 0, 1/9)", "equivalent_wavevectors": 12, "frequency_cm-1": 22, "speed_km_per_s": 2.9, "lifetime_ps": 27, "percent_of_heat": 2.8}, {"branch": 3, "at": "q = (1/11, 1/11, 0)", "equivalent_wavevectors": 6, "frequency_cm-1": 61, "speed_km_per_s": 5.0, "lifetime_ps": 18, "percent_of_heat": 2.4}, {"branch": 3, "at": "q = (0, 0, 1/9)", "equivalent_wavevectors": 2, "frequency_cm-1": 27, "speed_km_per_s": 4.0, "lifetime_ps": 44, "percent_of_heat": 1.8}, {"branch": 3, "at": "q = (2/11, 0, 1/9)", "equivalent_wavevectors": 12, "frequency_cm-1": 71, "speed_km_per_s": 4.0, "lifetime_ps": 11, "percent_of_heat": 1.7}, {"branch": 3, "at": "q = (2/11, 0, 0)", "equivalent_wavevectors": 6, "frequency_cm-1": 70, "speed_km_per_s": 4.7, "lifetime_ps": 15, "percent_of_heat": 1.6}], "heat_capacity_weighted_anharmonic_linewidth_percent_of_frequency": 1.5, "cubic_forces_at_classical_thermal_displacements_percent_of_harmonic": 14, "four_phonon_percent_of_heat_carrying_phonons_scattering": 8, "tunnelling_percent_of_conductivity": 3}, "structure": {"cell": {"a": 5.441, "c": 5.679}, "sites": [["Ba", "1a", 0, 0, 0], ["In", "1d", "1/3", "2/3", 0.5], ["I", "1f", "2/3", "1/3", 0.5], ["O", "6l", 0.397, 0.0377, 0.6928]], "relaxed_in": "r²SCAN", "starting_structure": "a calculated one from the Alexandria database"}, "ground_state": {"method": "r²SCAN", "program": "dft", "energy_above_hull_meV_per_atom": 0, "magnetic_order": "none"}, "notes_on_the_results": {"notes": ["The conductivity would be 8% higher without four-phonon scattering, and unchanged in the relaxation-time approximation.", "Our own correction for the longest sound waves, which phono3py's mesh samples poorly, gives 10% of the conductivity.", "The grains' walls are taken to scatter every phonon. The conductivity in grains includes 0.12 W/(m K) of tunnelling, which was calculated again with the walls' scattering added to the modes' widths. The values by axis within one grain include tunnelling.", "By the fitted force constants, the lowest optical mode at Γ is 95 cm⁻¹, with 58% of its kinetic energy on Ba, 20% on O and 14% on I; and the lowest mode of the waves that double the cell, at L, is 33 cm⁻¹, moving the atoms mostly perpendicular to c, with 45% of its kinetic energy on Ba, 20% on O, 20% on In and 15% on I. Under 40 cm⁻¹ the fit can be off by tens of cm⁻¹, and can hide a weak instability. A mode can be low because its atoms are heavy, so these shares needn't show which atom is held most loosely.", "A separate calculation of its harmonic spectrum, by frozen waves, found no imaginary mode at its own wavevectors."]}, "run_times": {"this_property": ["Drawing of randomly displaced supercells: 1 s on 4 vCPUs (Intel Xeon).", "r²SCAN single point, 146 runs: from 10 s (27 atoms, 12 k-points) to 48 s (45 atoms, 2×2×2 k-mesh) on 4 vCPUs, summing to 50 min.", "r²SCAN single point, 16 runs (45 atoms): from 5 s (9 k-points) to 9 s (12 k-points) on 16 vCPUs (AMD EPYC), summing to 1.8 min.", "r²SCAN DFPT permittivity and Born charges with their ground state (9 atoms, 81 k-points, further k-points of its own for the field's response): 28 s on 4 vCPUs (Intel Xeon).", "phono3py and FourPhonon, phonon Boltzmann transport with three-phonon scattering and randomly sampled four-phonon processes, after a fit of force constants to given forces (9 atoms, 1,089 three-phonon q-points): 4.4 min on 16 vCPUs (AMD EPYC).", "Together these used 5.0 vCPU-hours."]}}